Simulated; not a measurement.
{"material": "amorphous SiO₂/largely crystalline HfO₂ with an oxide layer of 75% Ba and 25% La", "family": "dipole layers between amorphous silica and largely crystalline hafnia", "design": {"dopant": "Ba", "codopant": "La", "share": 25}, "added_cations_1e14_per_cm2": {"Ba": 5.44, "La": 1.81}, "method": "Learned potentials made this structure. NEP89 quenched the two films, and PET-MAD relaxed them, and then, with every mass set to 25 u, melted the middle of the stack at 5000 K, held it at 3200 K for 4.5 ps, cooled it to 1400 K in 9 ps and then to 100 K, and relaxed it. r²SCAN at 500 eV (PAW, Γ point, dipole correction) then relaxed it for up to 12 steps, towards 0.12 eV/Å. Atoms tagged 0 stayed where the potentials put them, and those tagged 2 moved as one body. The undoped stacks' and crystalline oxides' values were calculated beforehand in the DFT code, with the same PAW files. A threshold shift is the vacuum step of a blank, which is the same stack with a layer of HfO₂, less this stack's.", "check_against_measurements": "This method missed its check: for six elements, differences between mean shifts were 0.32 V off, where 0.25 was allowed and predicting no change gives 0.44. That supports a large change's direction, and not its size. The other quantities are unchecked. No measured shift was compared for Ba.", "limits": "There is no silicon channel, gate metal or fixed charge, and the layer was put at the interface by hand. The potentials have no explicit long-range electrostatics. PET-MAD's energies favour large dipoles more than r²SCAN's do, so it probably exaggerates differences between layers. The slab's free faces can set its gap. The melt's height is fixed by an assumed volume for each oxide, which the added thickness mostly repeats.", "note": "This is one small glass. Its step scatters from glass to glass by 0.6 to 1.2 V, depending on the layer, so only the mean of many is a prediction. A state's shares are as the DFT code divides it among the atoms, and another division would give other shares.", "zero_of_the_shifts": "The blank only adds HfO₂ to HfO₂, which should shift nothing, yet its vacuum step lies 0.26 ± 0.05 V from that of the stack with no layer, for an unknown cause. So the zero of these shifts is unsure by about that much, and those from the blank were mostly more negative than the measured ones.", "threshold_shift_of_all_cells_V": {"mean": -1.266, "standard_error": 0.076, "cells": 128, "mean_from_the_stack_with_no_layer": -1.001}, "r2SCAN": {"vacuum_step_hafnia_less_silica_eV": -0.107, "slab_gap_eV": 3.608, "highest_filled_state_shares": {"O": 0.95, "Si": 0.0, "Hf": 0.04, "Ba": 0.0, "La": 0.0}, "lowest_empty_state_shares": {"O": 0.57, "Si": 0.07, "Hf": 0.02, "Ba": 0.24, "La": 0.09}, "threshold_shift_V": -1.751, "largest_force_left_eV_per_angstrom": 0.346, "dopants": {"Ba": {"effective_coordination_number": 5.45, "oxygen_bond_angstrom": 2.715, "share_of_its_oxygens_on_Si": 0.58, "share_of_its_oxygens_on_Hf": 0.42}, "La": {"effective_coordination_number": 5.4, "oxygen_bond_angstrom": 2.407, "share_of_its_oxygens_on_Si": 0.62, "share_of_its_oxygens_on_Hf": 0.38}}, "Si_O_Si_bridges": 44, "oxygens_on_one_Si": 9, "O_O_bonds": 0}, "structure_from_the_learned_potentials": {"cell_angstrom": [10.5, 10.5, 30.0], "elements": "O O Si O Si O O O O O Si Si O O O O O O O Si O O Si O O O O O Si O O O O Si O Si O Si O O Si O O O Si O O O Si O Si Si Si Si Si O O O O O O O O O Si Si Si Si O Si O Si Hf O O O Hf Hf O O O O O O Hf Hf O O O O O O O O O O O O O O O Hf Hf O O Hf Hf O O Hf Hf O O O Hf O O Hf Hf Hf O Hf O O O O O Hf O O Hf Hf O Hf O O O O Hf Hf O O Hf Hf Ba O O O La O Ba O O Ba La O Ba O O Ba Ba", "tags": "00010011011110000011101100110101000001010110010010111111110011111000000011221221212122212111122122222211211112222122112211212112221121111212111211111111111111111", "positions_angstrom": [[3.497, 2.172, 6.469], [4.709, 10.22, 8.796], [0.591, 2.062, 8.83], [7.583, 2.64, 9.513], [2.102, 1.363, 6.479], [1.678, 7.81, 5.371], [0.854, 2.05, 10.394], [2.922, 3.518, 11.406], [9.574, 1.588, 8.487], [8.665, 0.501, 10.704], [7.084, 4.093, 10.015], [9.856, 5.165, 11.698], [5.976, 3.676, 11.203], [1.025, 2.388, 5.813], [9.637, 4.157, 6.562], [4.038, 8.484, 6.023], [7.383, 0.137, 8.438], [5.687, 0.768, 6.629], [4.628, 7.566, 11.23], [2.555, 5.068, 11.657], [9.273, 6.258, 12.822], [10.448, 8.305, 9.104], [4.572, 1.021, 9.77], [10.31, 6.123, 10.385], [1.365, 6.654, 7.751], [8.922, 6.267, 8.182], [8.274, 7.836, 10.387], [2.353, 8.076, 10.033], [2.509, 8.99, 6.129], [7.307, 7.649, 14.922], [2.26, 10.498, 5.604], [3.176, 1.023, 10.628], [4.19, 7.248, 8.399], [8.236, 1.189, 9.306], [9.948, 6.637, 5.836], [6.011, 10.142, 7.77], [7.526, 5.428, 6.142], [3.704, 7.132, 9.932], [5.747, 3.474, 6.543], [2.713, 8.49, 12.966], [4.978, 2.168, 7.083], [8.147, 5.003, 10.843], [9.857, 3.523, 12.084], [4.911, 2.234, 8.726], [9.001, 5.64, 6.69], [5.088, 7.577, 13.79], [5.216, 6.1, 6.503], [1.629, 1.094, 8.027], [0.009, 2.457, 13.158], [0.963, 3.523, 8.19], [3.85, 7.4, 12.765], [9.35, 7.083, 9.483], [5.868, 2.26, 12.07], [2.183, 2.113, 11.307], [5.747, 7.885, 15.35], [3.098, 5.675, 10.231], [1.064, 5.291, 12.176], [0.068, 3.044, 14.604], [6.573, 4.87, 8.596], [2.074, 9.091, 7.681], [6.798, 7.799, 18.614], [5.678, 1.047, 10.941], [7.314, 1.777, 12.706], [4.797, 2.154, 13.234], [8.325, 0.575, 12.286], [6.244, 4.941, 6.989], [4.938, 7.596, 7.031], [1.471, 7.997, 8.677], [6.199, 8.6, 7.303], [1.042, 6.544, 6.152], [1.518, 5.007, 5.868], [0.704, 3.779, 6.588], [9.938, 8.955, 20.472], [6.182, 2.462, 19.047], [6.441, 6.422, 22.814], [9.941, 3.899, 22.624], [6.468, 3.898, 20.451], [8.191, 5.306, 23.106], [8.187, 9.186, 24.56], [8.274, 10.346, 20.928], [6.441, 3.897, 22.622], [8.129, 5.143, 20.858], [2.94, 6.421, 22.816], [9.873, 7.673, 18.652], [4.69, 5.307, 23.106], [1.189, 0.059, 23.092], [8.194, 6.747, 24.626], [8.16, 2.642, 20.655], [9.94, 1.178, 22.806], [10.309, 9.2, 15.87], [1.344, 8.004, 20.203], [3.952, 8.737, 18.705], [4.631, 4.485, 20.97], [4.688, 9.187, 24.564], [4.69, 6.746, 24.629], [8.369, 5.508, 17.095], [6.438, 9.15, 22.61], [4.689, 3.933, 24.575], [9.941, 6.424, 22.804], [4.688, 1.491, 24.621], [9.941, 9.153, 22.608], [6.441, 7.896, 24.197], [4.984, 6.932, 18.514], [4.665, 10.095, 20.862], [2.94, 9.147, 22.61], [8.248, 6.34, 19.018], [9.934, 3.737, 20.565], [1.969, 0.134, 17.876], [6.716, 10.33, 18.865], [1.189, 5.307, 23.105], [9.941, 7.894, 24.191], [1.191, 3.933, 24.577], [1.19, 1.49, 24.623], [3.258, 6.388, 19.543], [2.94, 7.896, 24.197], [2.939, 1.174, 22.805], [9.997, 10.235, 18.858], [0.699, 9.04, 17.557], [9.94, 2.64, 24.204], [6.44, 2.64, 24.202], [10.057, 2.259, 19.069], [1.194, 1.158, 19.545], [8.189, 3.933, 24.578], [6.29, 5.271, 18.9], [2.938, 3.897, 22.621], [9.971, 5.095, 19.068], [5.205, 7.489, 20.672], [4.688, 0.058, 23.09], [1.185, 6.746, 24.626], [6.44, 1.174, 22.808], [8.073, 1.314, 19.106], [2.752, 3.883, 20.394], [8.19, 1.491, 24.625], [3.385, 8.329, 20.63], [1.07, 10.378, 21.001], [8.303, 7.768, 20.677], [1.975, 4.345, 18.573], [1.189, 9.186, 24.563], [1.242, 6.248, 19.027], [8.19, 0.06, 23.091], [1.472, 7.2, 17.248], [5.153, 6.83, 16.448], [6.658, 8.969, 20.422], [2.94, 2.64, 24.2], [10.444, 3.518, 16.967], [1.555, 1.786, 12.77], [9.702, 1.003, 13.065], [7.996, 9.594, 12.826], [7.245, 7.337, 12.331], [3.112, 2.008, 19.584], [0.315, 8.672, 11.91], [5.399, 9.445, 15.636], [1.138, 2.676, 20.947], [9.736, 6.698, 15.419], [4.518, 0.524, 18.623], [1.176, 5.206, 21.002], [3.59, 0.215, 14.194], [8.138, 1.898, 17.17], [3.46, 5.824, 12.794], [8.036, 10.33, 15.614], [6.559, 3.94, 16.694]]}, "structure_after_r2SCAN": {"cell_angstrom": [10.5, 10.5, 30.0], "elements": "O O Si O Si O O O O O Si Si O O O O O O O Si O O Si O O O O O Si O O O O Si O Si O Si O O Si O O O Si O O O Si O Si Si Si Si Si O O O O O O O O O Si Si Si Si O Si O Si Hf O O O Hf Hf O O O O O O Hf Hf O O O O O O O O O O O O O O O Hf Hf O O Hf Hf O O Hf Hf O O O Hf O O Hf Hf Hf O Hf O O O O O Hf O O Hf Hf O Hf O O O O Hf Hf O O Hf Hf Ba O O O La O Ba O O Ba La O Ba O O Ba Ba", "tags": "00010011011110000011101100110101000001010110010010111111110011111000000011221221212122212111122122222211211112222122112211212112221121111212111211111111111111111", "positions_angstrom": [[3.497, 2.172, 6.469], [4.709, 10.22, 8.796], [0.591, 2.062, 8.83], [7.573, 2.64, 9.464], [2.102, 1.363, 6.479], [1.678, 7.81, 5.371], [0.921, 1.995, 10.381], [3.034, 3.465, 11.319], [9.574, 1.588, 8.487], [8.631, 0.514, 10.713], [7.072, 4.07, 10.001], [9.858, 5.109, 11.542], [6.01, 3.64, 11.222], [1.025, 2.388, 5.813], [9.637, 4.157, 6.562], [4.038, 8.484, 6.023], [7.383, 0.137, 8.438], [5.687, 0.768, 6.629], [4.67, 7.49, 11.191], [2.616, 4.995, 11.592], [9.382, 6.182, 12.696], [10.448, 8.305, 9.104], [4.588, 1.014, 9.778], [10.369, 6.04, 10.265], [1.365, 6.654, 7.751], [8.922, 6.267, 8.182], [8.33, 7.836, 10.364], [2.357, 8.048, 10.029], [2.509, 8.99, 6.129], [7.52, 7.335, 14.61], [2.26, 10.498, 5.604], [3.209, 0.97, 10.657], [4.19, 7.248, 8.399], [8.236, 1.189, 9.306], [9.948, 6.637, 5.836], [6.011, 10.142, 7.77], [7.526, 5.428, 6.142], [3.704, 7.11, 9.92], [5.747, 3.474, 6.543], [2.796, 8.417, 12.92], [4.978, 2.168, 7.083], [8.141, 5.014, 10.776], [9.819, 3.46, 11.816], [4.911, 2.234, 8.726], [9.001, 5.64, 6.69], [5.157, 7.551, 13.737], [5.216, 6.1, 6.503], [1.629, 1.094, 8.027], [-0.055, 2.509, 12.998], [0.963, 3.523, 8.19], [3.922, 7.324, 12.723], [9.392, 7.075, 9.469], [5.875, 2.21, 12.081], [2.235, 2.09, 11.322], [6.042, 7.599, 15.199], [3.116, 5.642, 10.182], [1.106, 5.134, 12.102], [-0.218, 3.301, 14.357], [6.573, 4.87, 8.596], [2.074, 9.091, 7.681], [7.757, 7.203, 18.086], [5.728, 1.031, 10.912], [7.332, 1.758, 12.727], [4.785, 2.059, 13.212], [8.338, 0.544, 12.313], [6.244, 4.941, 6.989], [4.938, 7.596, 7.031], [1.471, 7.997, 8.677], [6.199, 8.6, 7.303], [1.042, 6.544, 6.152], [1.518, 5.007, 5.868], [0.704, 3.779, 6.588], [10.997, 8.356, 19.933], [7.28, 1.816, 18.57], [7.524, 5.848, 22.255], [11.024, 3.325, 22.066], [7.554, 3.305, 19.903], [9.274, 4.732, 22.548], [9.27, 8.611, 24.001], [9.334, 9.783, 20.37], [7.524, 3.323, 22.064], [9.215, 4.575, 20.273], [4.024, 5.847, 22.257], [10.9, 7.134, 18.097], [5.773, 4.733, 22.547], [2.272, -0.515, 22.533], [9.277, 6.172, 24.068], [9.254, 2.081, 20.179], [11.023, 0.604, 22.247], [11.151, 8.639, 15.261], [2.309, 7.314, 19.786], [4.836, 8.17, 18.269], [5.704, 3.889, 20.373], [5.771, 8.612, 24.005], [5.774, 6.172, 24.071], [9.401, 5.115, 16.525], [7.521, 8.576, 22.052], [5.772, 3.358, 24.017], [11.024, 5.85, 22.246], [5.771, 0.917, 24.062], [11.024, 8.578, 22.05], [7.524, 7.322, 23.638], [5.988, 6.215, 18.154], [5.784, 9.523, 20.338], [4.024, 8.573, 22.051], [9.286, 5.78, 18.438], [11.014, 3.178, 20.009], [2.877, -0.315, 17.021], [7.836, 9.71, 18.274], [2.272, 4.733, 22.546], [11.024, 7.32, 23.633], [2.274, 3.359, 24.018], [2.273, 0.916, 24.064], [4.231, 5.77, 19.11], [4.024, 7.322, 23.638], [4.022, 0.599, 22.246], [11.091, 9.655, 18.32], [1.636, 8.508, 16.912], [11.023, 2.066, 23.646], [7.523, 2.065, 23.644], [11.114, 1.681, 18.549], [2.263, 0.582, 18.978], [9.272, 3.358, 24.02], [7.362, 4.64, 18.31], [4.022, 3.323, 22.062], [11.023, 4.484, 18.426], [6.214, 6.904, 20.168], [5.772, -0.517, 22.532], [2.268, 6.171, 24.068], [7.523, 0.6, 22.25], [9.133, 0.759, 18.644], [3.814, 3.324, 19.801], [9.273, 0.916, 24.066], [4.353, 7.734, 20.135], [2.223, 9.763, 20.408], [9.345, 7.204, 20.121], [3.046, 3.83, 17.97], [2.272, 8.611, 24.004], [2.246, 5.695, 18.457], [9.273, -0.514, 22.532], [2.462, 6.7, 16.67], [5.619, 6.395, 16.163], [7.69, 8.388, 19.896], [4.023, 2.065, 23.642], [11.641, 2.776, 16.431], [1.543, 1.946, 12.793], [9.758, 1.005, 12.997], [8.088, 9.555, 12.844], [7.323, 7.212, 12.263], [4.132, 1.466, 18.882], [0.367, 8.756, 12.047], [5.861, 9.145, 15.667], [2.229, 2.073, 20.368], [10.922, 5.958, 14.812], [5.59, -0.122, 18.083], [2.201, 4.585, 20.421], [3.916, -0.1, 14.377], [9.251, 1.264, 16.695], [3.479, 5.757, 12.766], [8.705, 9.427, 15.707], [7.862, 3.298, 15.977]]}, "run_times": ["melt and quench of 2 cells with the learned potential PET-MAD, 64 runs (161 atoms): 2,527 to 5,559 s each on 4 vCPUs (AMD EPYC, Intel Xeon).", "r²SCAN relaxation, 128 runs (161 atoms): 138 to 1,475 s each on 16 vCPUs (AMD EPYC, Intel Xeon).", "HSE06 single point, 4 runs (161 atoms): 414 to 770 s each on 16 vCPUs (AMD EPYC, Intel Xeon)."]}